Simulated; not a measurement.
{"formula": "Ni2.25Cu0.75Pt", "space_group": "Pm-3m", "property": "random alloy", "of": {"alloy": "(Ni1-xCux)3Pt", "x": 0.25}, "method": {"name": "r²SCAN on a special quasirandom cell of 64 atoms, at 0 K and without the entropy of mixing", "program": "The DFT code, and icet 4.0 for the arrangement", "known_error": "We have no test on such alloys, and in our tests on eight alloys of two metals, the mixing energy missed the measured or fitted one by 17 meV per atom on average, and by 48 in Cu–Au."}, "notes": ["In our tests on metals, r²SCAN made strong magnets' moments 14% too large on average, and gave moments to many that have no magnetic order, which can also shift a mixing energy.", "Spin–orbit coupling is left out, though it is strong on Pt, and can change or remove the moments, and with them the order and any gap.", "The distances are means over each shared site's 12 nearest atoms.", "The formation energy is relative to ferromagnetic fcc Ni, fcc Cu and fcc Pt."], "values": {"mixing_energy_meV_per_atom": 23.6, "interaction_parameter_eV_per_shared_site": 0.168, "formation_energy_eV_per_atom": -0.083, "net_spin_moment_μB_per_atom": 0.53, "mean_sizes_of_spin_moments_in_atomic_spheres_μB": {"Ni": 0.88, "Pt": 0.28}, "density_g_per_cm3": 12.9, "volume_Å3_per_atom": 12.07, "volume_above_vegards_law_percent": 0.2, "mean_nearest_neighbour_distances_Å": {"Ni–Ni": 2.57, "Ni–Cu": 2.59, "Ni–Pt": 2.57, "Cu–Cu": 2.58, "Cu–Pt": 2.58}}, "structure": {"cell": {"a": 3.641}, "sites": [[{"Ni": 0.75, "Cu": 0.25}, "3c", 0, 0.5, 0.5], ["Pt", "1a", 0, 0, 0]], "relaxed_in": "r²SCAN", "starting_structure": "one between the relaxed Ni3Pt and PtCu3, both begun in the structure of Ni3Pt, which is a calculated one from the Materials Project"}, "ground_state": {"method": "r²SCAN", "program": "dft", "energy_above_hull_meV_per_atom": 24}, "notes_on_the_results": {"notes": ["The mixing energy takes the end members on the cell's own k-points, and would be 23.7 meV per atom with them on their usual meshes. In our tests on small cells of metals, the k-points left errors of up to 4 meV per atom in the mixing energy.", "The cell's spins were started in the ferromagnetic order that was found for Ni3Pt. No other start was tried, so a lower state may exist, and a real alloy's spins may be disordered. The mixing energy is taken from each end member's own lowest state, which for PtCu3 has no moments.", "The structure is the supercell's average, in Ni3Pt's symmetry, and the atoms lie up to 0.07 Å from its sites. A learned potential took the relaxation's first steps, and DFT finished it."]}, "run_times": {"this_property": ["r²SCAN single point, 10 runs: from 4 s (4 atoms, 11×11×11 k-mesh, light settings) to 36 s (8 atoms, 512 k-points, spin-polarised, light settings) on 4 vCPUs, summing to 2.9 min.", "r²SCAN single point (16 atoms, 256 k-points, spin-polarised, light settings): 5 s on 16 vCPUs (AMD EPYC).", "r²SCAN relaxation (4 atoms, 864 k-points, spin-polarised, 4 steps): 11 s on 4 vCPUs (Intel Xeon).", "r²SCAN relaxation, 2 runs (spin-polarised): 5 s (8 atoms, 432 k-points, 5 steps) and 7 s (4 atoms, 4,394 k-points, 4 steps) on 16 vCPUs (AMD EPYC).", "r²SCAN single point, 3 runs (4 atoms, 11×11×11 k-mesh, spin-polarised, light settings): 11 to 66 s each on 4 vCPUs, summing to 1.9 min.", "r²SCAN single point with band energies (4 atoms, 4,394 k-points, bands at 176 k-points, spin-polarised): 27 s on 4 vCPUs (Intel Xeon).", "r²SCAN single point with density of states (4 atoms, 2,916 k-points, spin-polarised): 17 s on 4 vCPUs (Intel Xeon).", "r²SCAN+SOC single point with density of states (4 atoms, 2,916 k-points): 52 s on 16 vCPUs (AMD EPYC).", "The learned potential PET-MAD, first guess at the structure, which DFT may not use (4 atoms): 11 s on 4 vCPUs (AMD EPYC).", "r²SCAN single point, 6 runs (4 atoms): from 5 s (256 k-points, spin-polarised) to 10 s (2,000 k-points, spin-polarised) on 4 vCPUs, summing to 38 s.", "r²SCAN single point (64 atoms, 5×5×5 k-mesh, spin-polarised): 26 min on 16 vCPUs (AMD EPYC).", "r²SCAN relaxation, 2 runs (4 atoms): 5 s (686 k-points, 4 steps) and 11 s (4,394 k-points, 2 steps) on 4 vCPUs.", "r²SCAN relaxation (64 atoms, 60 k-points, spin-polarised, 5 steps): 21 min on 16 vCPUs (AMD EPYC).", "r²SCAN single point with band energies (4 atoms, 864 k-points, bands at 176 k-points): 7 s on 4 vCPUs (Intel Xeon).", "The learned potential PET-OMat, relaxations of the shaken end members, with the choice of their supercell (64 atoms): 28 s on 4 vCPUs (AMD EPYC).", "icet and the learned potential PET-OMat, search for a special quasirandom structure, and its relaxation to start DFT from (64 atoms): 14 s on 4 vCPUs (Intel Xeon).", "Together these used 14 vCPU-hours.", "Of these, the runs added for a random alloy's supercell (methods run: r²SCAN, a learned potential) used 13 vCPU-hours.", "A calculation may also rest on runs that weren't added for it.", "Its runs, timed or not, include those on its pure end members."]}}